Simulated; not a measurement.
{"formula": "EuAu5Ga", "space_group": "I-4m2", "property": "band gap", "method": {"name": "HSE06, without phonons or spin–orbit coupling", "program": "dft", "known_error": "In our tests HSE06 closed several narrow gaps, of up to 0.3 eV, and an optical one of 0.75 eV. A zero can also be false where the real crystal has a lower symmetry."}, "notes": ["The remaining notes are on the crystal's structure and ground state.", "r²SCAN puts Eu's filled 4f levels too high, which narrows the gap of a compound of divalent Eu or closes it, and its volume can be 5% too small.", "r²SCAN can choose the wrong magnetic order in a metal."], "caution": "The crystal's structure or ground state is in some doubt; see the notes after the results.", "values": {"band_gap_eV": 0.0}, "structure": {"cell": {"a": 7.176, "c": 5.302}, "sites": [["Eu", "2a", 0, 0, 0], ["Au", "2c", 0, 0.5, 0.25], ["Au", "8g", 0.3051, 0.3051, 0], ["Ga", "2d", 0, 0.5, 0.75]], "relaxed_in": "r²SCAN", "starting_structure": "a calculated one, made by putting other elements into a structure from the Materials Project or the Crystallography Open Database and relaxing it with the learned potential PET-OMat"}, "ground_state": {"method": "r²SCAN", "program": "dft", "energy_above_hull_meV_per_atom": 5, "band_gap_eV": 0.0, "band_gap_with_spin_orbit_eV": 0.0, "magnetic_order": "ferromagnetic", "kind_of_order_is_decided_in_this_method": false}, "notes_on_the_results": {"notes": ["Neither spin has a gap at the Fermi level in HSE06.", "The remaining notes are on the crystal's structure and ground state.", "The magnetic order is undecided, since the lowest states are too close to rank with confidence.", "Spin–orbit coupling takes the ground state's density of states at the Fermi level from 0.41 to 0.62 per eV per atom. So large a change may come from a sharp peak, and is then unreliable."]}, "run_times": {"this_property": ["HSE06 single point with band energies, 2 runs (7 atoms, 5×5×5 k-mesh, bands at 9 k-points, spin-polarised): 42 to 75 s each on 16 vCPUs (Intel Xeon).", "PBEsol+U single point, 2 runs (7 atoms, 3×3×3 k-mesh, spin-polarised): 4 to 5 s each on 4 vCPUs (AMD EPYC).", "PBEsol+U search for the lowest filling of the orbitals (7 atoms, 3×3×3 k-mesh, spin-polarised, light settings): 7 s on 4 vCPUs (AMD EPYC).", "Together these used 32 vCPU-minutes."]}}